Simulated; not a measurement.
{"material": "amorphous Zn₆₅Ge₂₅W₁₀ oxide", "nominal_atomic_percent": {"Ge": 10.2, "O": 59.18, "W": 4.08, "Zn": 26.53}, "how_its_cells_were_made": "The learned potential PET-MAD-S 1.6 cooled 6 melts of about 98 atoms (starting temperature 3000 to 3900 K) at 66 to 86 K/ps, with its pressure corrected to DFT's, to 45% of their starting temperature, and then to 300 K in a few ps. VASP, in r²SCAN+rVV10 without spin, then relaxed each glass's atoms and volume at 0 K. Springs kept the hot anions from pairing. So fast a quench leaves more disorder than a real glass has, and the composition may really crystallise or unmix.", "cells": 6, "density": {"method": "The volume that VASP's r²SCAN+rVV10 gave after the learned potential's quench.", "known_error": "It was 4% from the measured density (root mean square) in 45 oxide glasses and dense films.", "g_per_cm3": 5.42}, "thermal_conductivity": {"method": "Calculated by the harmonic theory of Allen and Feldman, in r²SCAN+rVV10 without spin, by our plane-wave PAW DFT code. That relaxed each cell's atoms again at its volume, to 0.003 eV/Å, and found its force constants by perturbation theory, at 500 eV and Γ. They were interpolated to 4×4×4 wavevectors, with the long-ranged forces of the Born charges. A mode's diffusivity sums its couplings to the others by the heat flux, and we gave that sum's delta function a Gaussian's standard deviation of 0.98 to 1 meV, which is four spacings of the lower half of the modes. The modes have Bose–Einstein statistics, and the structure is frozen at every temperature. Anharmonicity, the long free paths of sound waves, any electrons' heat and a film's interfaces are left out.", "known_error": "It usually reads low, and it failed its check on films. For about 55 bulk oxide glasses at room temperature, it gave a median 0.8 of the measured value, and 0.65 to 1.1 for eight in ten. About a quarter of those were measured as diffusivities, which we multiplied by our own heat capacities. For 19 oxide and nitride films the median was 0.8 too, but that range was 0.5 to 1.6, and it predicted the changes between one laboratory's films no better than assuming none. In–Zn and In–Ga–Zn oxides read 0.45 to 0.75, and no oxide of Hf or Zr could be checked. Other temperatures are nearly unchecked, and the cold values can be much lower still, as Si₃N₄'s was at 100 K.", "numerical_tests": "In tests on three to fourteen oxide cells each, other k-points, a higher cutoff or HSE06 moved the value at 300 K by under 2%. Twice the atoms moved Al₂O₃'s by 2%, and SiO₂'s by −1 ± 8%. VASP's force constants, with our own sum, agreed within 3% in two cells.", "at_300_k_w_per_m_k": 0.646, "its_standard_error_over_the_cells": 0.009, "by_cell_at_300_k_w_per_m_k": {"1": 0.674, "2": 0.622, "3": 0.634, "4": 0.626, "5": 0.66, "6": 0.658}, "thermal_diffusivity_at_300_k_mm2_per_s": 0.263, "by_temperature_w_per_m_k": {"100 K": 0.402, "150 K": 0.506, "200 K": 0.571, "250 K": 0.615, "300 K": 0.646, "400 K": 0.684, "500 K": 0.706, "600 K": 0.719}}, "minimum_thermal_conductivity": {"method": "Cahill and Pohl's formula, for comparison, with the speeds of sound from Voigt's averages of VASP's r²SCAN+rVV10 elastic constants. For those a learned potential proposed how the ions follow a strain.", "known_error": "For about 75 oxides and nitrides, the value at 300 K was a median 1.0 times the measured one, and 0.7 to 1.6 for eight in ten. Such cells' Young's moduli average about a fifth under the measured ones, so the speeds are probably a tenth low.", "longitudinal_and_transverse_speeds_km_per_s": [4.57, 2.3], "at_300_k_w_per_m_k": 0.85, "at_high_temperature_w_per_m_k": 0.93}, "thermodynamics": {"method": "Our harmonic sums over the same r²SCAN+rVV10 modes of our DFT code, at constant volume.", "known_error": "They weren't checked against measurements. They leave out anharmonicity, expansion, the glass transition and the configurational entropy.", "heat_capacity_j_per_g_k": {"100 K": 0.216, "150 K": 0.303, "200 K": 0.368, "250 K": 0.417, "300 K": 0.454, "400 K": 0.503, "500 K": 0.532, "600 K": 0.55}, "vibrational_entropy_at_300_k_j_per_k_and_mole_of_atoms": 22.1, "zero_point_energy_mev_per_atom": 66.9}, "vibrations": {"method": "Our sums over the same harmonic r²SCAN+rVV10 modes and Allen–Feldman diffusivities of our DFT code, with the cells pooled. A participation ratio is 1 where all atoms share a mode's energy equally.", "known_error": "They weren't checked against measurements. In four cells of various glasses, VASP's wavenumbers agreed within about 5 cm⁻¹ (root mean square). So small a cell describes the lowest band poorly, and overstates a localised mode's participation ratio.", "columns": ["per cent of the modes", "their mean diffusivity in mm²/s", "per cent of the conductivity at 300 K", "their mean participation ratio at Γ", "per cent of the infrared intensity at Γ, by the Born charges of every cell"], "by_wavenumber_per_cm": {"0 to 100": [12.9, 0.442, 28.3, 0.29, 1.3], "100 to 200": [22.0, 0.336, 35.6, 0.38, 6.3], "200 to 300": [15.9, 0.242, 17.2, 0.39, 7.9], "300 to 400": [11.9, 0.155, 7.4, 0.29, 11.2], "400 to 500": [9.2, 0.131, 4.1, 0.17, 17.0], "500 to 600": [8.9, 0.136, 3.5, 0.14, 14.3], "600 to 700": [4.6, 0.094, 1.0, 0.07, 12.0], "700 to 800": [8.0, 0.13, 1.9, 0.11, 18.7], "800 to 900": [5.0, 0.118, 0.9, 0.08, 9.0], "900 to 1000": [1.6, 0.018, 0.0, 0.03, 2.2], "1000 to 1100": [0.1, 0.005, 0.0, 0.02, 0.1]}}, "dielectric_response": {"method": "Perturbation theory in r²SCAN+rVV10 by our DFT code, on a shifted 2×2×2 mesh, with the ions' part from the harmonic modes at Γ. One soft mode can dominate that part in a cell, so these are medians over every cell.", "known_error": "These weren't themselves checked against measurements. In 356 oxide cells both constants were a median 2% above those of a method in VASP, whose static constant erred by about 25% against measured oxides. That one was 1.6 to 1.8 times too high for five of nine films with much La or Zr, and only 0.4 to 0.6 of the four highest measured constants, those of Nb₂O₅, SrTa₂O₆, LaLuO₃ and a bismuth borate.", "electronic_dielectric_constant": 3.67, "static_dielectric_constant": 11.8, "mean_born_charges_e": {"Ge": 3.34, "O": -1.91, "W": 5.04, "Zn": 2.19}}, "run_times": ["r²SCAN+rVV10 relaxation, perturbation theory with a field and Allen–Feldman sums in our DFT code, 6 runs (98 atoms): 549 to 616 s each on 16 vCPUs (AMD EPYC)."]}